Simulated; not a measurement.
{"material": "amorphous SiO₂/largely crystalline HfO₂ with an oxide layer of Tb", "family": "dipole layers between amorphous silica and largely crystalline hafnia", "design": {"dopant": "Tb", "codopant": null, "share": 50}, "added_cations_1e14_per_cm2": {"Tb": 7.26}, "method": "Learned potentials made this structure. NEP89 quenched the two films, and PET-MAD relaxed them, and then, with every mass set to 25 u, melted the middle of the stack at 5000 K, held it at 3200 K for 4.5 ps, cooled it to 1400 K in 9 ps and then to 100 K, and relaxed it. r²SCAN in our DFT code at 500 eV (PAW, Γ point, dipole correction) then relaxed it for up to 12 steps, towards 0.12 eV/Å. Atoms tagged 0 stayed where the potentials put them, and those tagged 2 moved as one body. The undoped stacks' and crystalline oxides' values were calculated beforehand in our DFT code, with the same PAW files. A threshold shift is the vacuum step of a blank, which is the same stack with a layer of HfO₂, less this stack's. The learned potential is poor for open 4f shells, so it melted Y in place of Tb, and only the DFT relaxation tells the two apart. There Tb is trivalent, with its 4f electrons held in the core, so their levels are left out of the gap.", "check_against_measurements": "This method missed its check: for six elements, differences between mean shifts were 0.32 V off, where 0.25 was allowed and predicting no change gives 0.44. That supports a large change's direction, and not its size. The other quantities are unchecked. No measured shift was compared for Tb.", "limits": "There is no silicon channel, gate metal or fixed charge, and the layer was put at the interface by hand. The potentials have no explicit long-range electrostatics. PET-MAD's energies favour large dipoles more than r²SCAN's do, so it probably exaggerates differences between layers. The slab's free faces can set its gap. The melt's height is fixed by an assumed volume for each oxide, which the added thickness mostly repeats.", "note": "This is one small glass. Its step scatters from glass to glass by 0.6 to 1.2 V, depending on the layer, so only the mean of many is a prediction. A state's shares are as our DFT code divides it among the atoms, and another division would give other shares.", "caution": "Some of these results are doubtful; see the notes after them.", "zero_of_the_shifts": "The blank only adds HfO₂ to HfO₂, which should shift nothing, yet its vacuum step lies 0.26 ± 0.05 V from that of the stack with no layer, for an unknown cause. So the zero of these shifts is unsure by about that much, and those from the blank were mostly more negative than the measured ones.", "threshold_shift_of_all_cells_V": {"mean": -0.387, "standard_error": 0.08, "cells": 128, "mean_from_the_stack_with_no_layer": -0.123}, "r2SCAN": {"vacuum_step_hafnia_less_silica_eV": -0.807, "slab_gap_eV": 4.142, "highest_filled_state_shares": {"O": 0.96, "Si": 0.0, "Hf": 0.04, "Tb": 0.0}, "lowest_empty_state_shares": {"O": 0.58, "Si": 0.05, "Hf": 0.03, "Tb": 0.34}, "threshold_shift_V": 0.039, "largest_force_left_eV_per_angstrom": 0.092, "dopants": {"Tb": {"effective_coordination_number": 5.16, "oxygen_bond_angstrom": 2.272, "share_of_its_oxygens_on_Si": 0.38, "share_of_its_oxygens_on_Hf": 0.55}}, "Si_O_Si_bridges": 44, "oxygens_on_one_Si": 8, "O_O_bonds": 0}, "structure_from_the_learned_potentials": {"cell_angstrom": [10.5, 10.5, 29.0], "elements": "O Si Si O O Si Si O O Si O O O O O O Si Si O O O O O Si O O O O O Si O O Si Si Si O O O O O Si O Si O O Si O Si O O O O O O Si Si Si O Si O Si O O O O O Si Si Si O O O O O Hf O O O O O Hf O Hf O Hf O O O O Hf O O O O O Hf O Hf Hf O Hf O O Hf Hf O O O O Hf O O Hf O O Hf Hf O Hf Hf O Hf Hf O O O Hf O O O O Hf O Hf O O Hf Hf O O O O O O O Tb O O O Tb O Tb O O O O Tb Tb Tb O Tb Tb O O", "tags": "10001001011011011111001100001111101001110010110010011001110010110010011122221221212122121122222112222121121211221221121211111121211221122211111111111111111111111111", "positions_angstrom": [[9.171, 3.772, 13.663], [0.858, 0.258, 6.438], [0.683, 7.931, 6.09], [0.767, 7.976, 7.72], [8.49, 5.281, 11.576], [5.648, 7.048, 6.345], [1.409, 3.101, 6.503], [2.23, 7.429, 12.256], [6.904, 7.275, 5.292], [5.665, 4.466, 13.844], [0.213, 9.023, 12.007], [8.52, 2.298, 7.966], [2.264, 1.846, 10.436], [2.486, 10.2, 12.178], [2.857, 6.079, 7.81], [3.181, 2.157, 12.863], [1.675, 5.917, 11.875], [3.08, 1.096, 11.618], [8.598, 7.833, 11.046], [1.949, 8.829, 9.995], [10.346, 3.455, 6.245], [1.143, 9.414, 5.556], [6.277, 3.016, 13.394], [9.414, 9.25, 11.06], [4.306, 6.373, 5.689], [8.108, 4.556, 6.744], [7.948, 8.412, 7.377], [8.141, 2.042, 5.492], [6.595, 1.606, 9.834], [7.752, 2.65, 9.37], [0.29, 5.708, 12.648], [1.626, 5.754, 10.246], [5.283, 6.605, 11.457], [8.178, 8.204, 5.756], [5.262, 0.758, 9.611], [1.36, 10.481, 7.961], [1.685, 6.778, 5.562], [4.126, 1.539, 8.686], [5.857, 9.779, 9.182], [3.268, 8.187, 16.347], [8.206, 0.493, 6.046], [6.148, 6.028, 7.493], [9.247, 5.304, 13.018], [6.993, 0.261, 7.141], [2.658, 4.766, 12.452], [1.774, 8.853, 11.624], [1.627, 2.932, 8.09], [8.802, 3.104, 6.569], [9.97, 9.532, 9.557], [5.395, 8.51, 7.074], [6.852, 3.969, 8.995], [8.672, 2.668, 10.666], [4.048, 6.448, 10.368], [9.749, 0.4, 6.56], [2.838, 5.842, 6.216], [2.883, 2.573, 9.096], [8.084, 6.386, 10.483], [6.496, 6.491, 10.394], [6.639, 9.308, 7.809], [1.596, 1.596, 5.87], [2.808, 3.625, 13.579], [2.412, 4.269, 5.93], [5.512, 7.951, 12.313], [4.576, 0.703, 11.103], [9.667, 7.594, 5.567], [8.064, 9.692, 5.051], [3.042, 5.608, 9.395], [0.899, 9.18, 8.811], [7.376, 5.182, 8.061], [8.489, 6.012, 8.954], [5.642, 1.346, 16.512], [3.512, 4.04, 9.411], [4.634, 6.61, 22.137], [4.304, 8.359, 23.948], [3.155, 10.11, 23.522], [7.113, 4.86, 23.902], [8.855, 10.025, 18.178], [9.557, 8.362, 23.946], [7.156, 10.113, 21.943], [0.787, 4.799, 20.243], [0.492, 1.36, 22.416], [1.625, 3.587, 14.626], [5.748, 4.859, 22.424], [8.589, 8.347, 20.04], [3.158, 3.109, 23.52], [1.861, 4.865, 23.898], [3.522, 10.291, 18.05], [7.161, 6.604, 21.941], [10.147, 5.193, 16.459], [7.424, 10.033, 19.834], [4.632, 3.11, 22.129], [4.63, 10.112, 22.138], [9.883, 6.613, 22.133], [1.859, 1.36, 23.888], [9.556, 4.865, 23.949], [2.232, 10.164, 19.843], [6.041, 8.31, 20.241], [8.412, 6.61, 23.526], [5.746, 1.362, 22.427], [9.554, 1.356, 23.944], [8.41, 3.111, 23.531], [3.34, 1.349, 20.028], [1.906, 3.114, 21.936], [4.788, 4.772, 18.695], [7.382, 6.672, 19.792], [7.162, 3.11, 21.944], [3.347, 4.796, 20.166], [9.882, 3.114, 22.14], [0.769, 1.389, 20.234], [2.172, 3.05, 19.766], [9.876, 10.11, 22.127], [7.115, 8.359, 23.894], [10.0, 4.875, 18.59], [1.906, 10.107, 21.935], [1.91, 6.609, 21.936], [7.474, 3.134, 19.835], [10.098, 8.397, 18.536], [4.301, 1.364, 23.948], [2.216, 9.83, 16.526], [3.158, 6.609, 23.524], [8.537, 4.944, 20.027], [4.895, 1.433, 18.461], [2.263, 6.53, 19.874], [3.247, 8.32, 19.806], [6.02, 4.915, 20.318], [3.403, 6.198, 18.054], [0.497, 4.864, 22.421], [6.129, 6.41, 18.134], [1.863, 8.362, 23.893], [8.842, 3.203, 18.246], [0.752, 8.458, 20.226], [8.41, 10.109, 23.524], [7.112, 1.364, 23.903], [9.965, 1.412, 18.457], [6.118, 3.2, 18.387], [4.303, 4.856, 23.943], [0.496, 8.363, 22.418], [5.744, 8.361, 22.424], [0.856, 6.579, 18.427], [8.542, 1.336, 19.928], [8.811, 6.728, 18.142], [4.185, 3.89, 14.432], [0.95, 10.299, 18.227], [6.032, 1.332, 20.219], [9.482, 1.354, 16.375], [4.87, 1.433, 14.584], [8.441, 10.241, 11.876], [0.577, 8.389, 16.545], [8.644, 6.508, 13.921], [10.277, 3.24, 15.589], [6.388, 5.196, 15.058], [7.239, 8.741, 13.315], [2.958, 0.524, 15.227], [6.822, 0.337, 14.064], [3.627, 3.105, 18.232], [6.212, 10.05, 18.217], [1.726, 6.572, 16.449], [7.959, 1.957, 12.532], [4.727, 8.255, 18.185], [0.823, 3.102, 18.161], [7.889, 6.43, 16.013], [7.503, 0.065, 16.333], [5.355, 5.358, 12.518], [7.406, 8.497, 15.533]]}, "structure_after_r2SCAN": {"cell_angstrom": [10.5, 10.5, 29.0], "elements": "O Si Si O O Si Si O O Si O O O O O O Si Si O O O O O Si O O O O O Si O O Si Si Si O O O O O Si O Si O O Si O Si O O O O O O Si Si Si O Si O Si O O O O O Si Si Si O O O O O Hf O O O O O Hf O Hf O Hf O O O O Hf O O O O O Hf O Hf Hf O Hf O O Hf Hf O O O O Hf O O Hf O O Hf Hf O Hf Hf O Hf Hf O O O Hf O O O O Hf O Hf O O Hf Hf O O O O O O O Tb O O O Tb O Tb O O O O Tb Tb Tb O Tb Tb O O", "tags": "10001001011011011111001100001111101001110010110010011001110010110010011122221221212122121122222112222121121211221221121211111121211221122211111111111111111111111111", "positions_angstrom": [[9.246, 3.774, 13.494], [0.858, 0.258, 6.438], [0.683, 7.931, 6.09], [0.767, 7.976, 7.72], [8.663, 5.246, 11.372], [5.648, 7.048, 6.345], [1.409, 3.101, 6.503], [2.323, 7.422, 12.222], [6.904, 7.275, 5.292], [5.764, 4.327, 13.642], [0.234, 8.88, 11.956], [8.52, 2.298, 7.966], [2.204, 1.799, 10.35], [2.428, 10.203, 12.116], [2.857, 6.079, 7.81], [3.048, 2.188, 12.758], [1.734, 5.931, 11.826], [3.009, 1.095, 11.553], [8.58, 7.839, 10.955], [1.97, 8.803, 9.96], [10.346, 3.455, 6.245], [1.143, 9.414, 5.556], [6.326, 2.892, 13.112], [9.459, 9.21, 11.013], [4.306, 6.373, 5.689], [8.108, 4.556, 6.744], [7.948, 8.412, 7.377], [8.141, 2.042, 5.492], [6.591, 1.61, 9.837], [7.751, 2.646, 9.363], [0.37, 5.739, 12.634], [1.634, 5.766, 10.206], [5.312, 6.545, 11.361], [8.178, 8.204, 5.756], [5.261, 0.762, 9.614], [1.36, 10.481, 7.961], [1.685, 6.778, 5.562], [4.136, 1.533, 8.667], [5.868, 9.786, 9.187], [3.356, 8.076, 15.878], [8.206, 0.493, 6.046], [6.148, 6.028, 7.493], [9.308, 5.298, 12.86], [6.993, 0.261, 7.141], [2.752, 4.795, 12.35], [1.802, 8.815, 11.582], [1.627, 2.932, 8.09], [8.802, 3.104, 6.569], [9.984, 9.544, 9.526], [5.395, 8.51, 7.074], [6.852, 3.969, 8.995], [8.729, 2.636, 10.605], [4.083, 6.42, 10.282], [9.749, 0.4, 6.56], [2.838, 5.842, 6.216], [2.884, 2.553, 9.068], [8.137, 6.382, 10.38], [6.549, 6.456, 10.319], [6.639, 9.308, 7.809], [1.596, 1.596, 5.87], [2.878, 3.669, 13.493], [2.412, 4.269, 5.93], [5.47, 7.885, 12.221], [4.533, 0.719, 11.095], [9.667, 7.594, 5.567], [8.064, 9.692, 5.051], [3.046, 5.582, 9.364], [0.899, 9.18, 8.811], [7.376, 5.182, 8.061], [8.529, 6.036, 8.852], [5.684, 1.253, 16.128], [3.509, 4.012, 9.402], [4.783, 6.518, 21.699], [4.453, 8.268, 23.51], [3.304, 10.018, 23.084], [7.261, 4.768, 23.464], [8.972, 9.925, 17.802], [9.706, 8.271, 23.507], [7.304, 10.022, 21.504], [0.939, 4.697, 19.815], [0.64, 1.268, 21.978], [1.763, 3.866, 14.601], [5.897, 4.768, 21.985], [8.729, 8.268, 19.668], [3.307, 3.018, 23.082], [2.009, 4.774, 23.46], [3.621, 10.185, 17.608], [7.31, 6.512, 21.502], [10.138, 5.182, 16.127], [7.55, 9.934, 19.426], [4.78, 3.018, 21.691], [4.779, 10.021, 21.699], [10.031, 6.522, 21.694], [2.008, 1.268, 23.45], [9.705, 4.774, 23.51], [2.374, 10.05, 19.406], [6.176, 8.212, 19.798], [8.56, 6.519, 23.087], [5.895, 1.271, 21.989], [9.703, 1.264, 23.506], [8.558, 3.02, 23.092], [3.459, 1.252, 19.6], [2.055, 3.022, 21.498], [4.914, 4.667, 18.241], [7.501, 6.592, 19.398], [7.31, 3.019, 21.506], [3.494, 4.703, 19.725], [10.031, 3.022, 21.702], [0.9, 1.308, 19.789], [2.297, 2.964, 19.324], [10.024, 10.019, 21.689], [7.264, 8.268, 23.456], [10.107, 4.813, 18.231], [2.055, 10.016, 21.497], [2.059, 6.518, 21.497], [7.587, 3.044, 19.401], [10.231, 8.304, 18.144], [4.449, 1.273, 23.51], [2.281, 9.692, 16.114], [3.307, 6.518, 23.085], [8.661, 4.841, 19.642], [4.992, 1.331, 18.07], [2.422, 6.433, 19.432], [3.397, 8.215, 19.327], [6.148, 4.821, 19.868], [3.538, 6.088, 17.594], [0.646, 4.773, 21.983], [6.287, 6.3, 17.689], [2.011, 8.27, 23.454], [8.97, 3.124, 17.807], [0.911, 8.368, 19.803], [8.558, 10.018, 23.086], [7.261, 1.273, 23.465], [10.081, 1.294, 18.069], [6.233, 3.087, 17.953], [4.451, 4.764, 23.505], [0.644, 8.272, 21.979], [5.893, 8.27, 21.986], [0.992, 6.48, 18.015], [8.662, 1.257, 19.509], [8.944, 6.65, 17.834], [4.307, 3.779, 14.26], [1.051, 10.181, 17.822], [6.161, 1.258, 19.809], [9.576, 1.222, 15.984], [4.913, 1.284, 14.21], [8.531, 10.224, 11.806], [0.654, 8.263, 16.138], [8.593, 6.514, 13.651], [10.372, 3.187, 15.408], [6.516, 4.988, 14.865], [7.279, 8.609, 13.133], [2.956, 0.438, 14.848], [6.872, 0.228, 13.808], [3.728, 3.011, 17.803], [6.304, 9.996, 17.84], [1.828, 6.413, 15.994], [8.13, 1.887, 12.494], [4.862, 8.158, 17.668], [0.93, 3.017, 17.707], [7.936, 6.327, 15.798], [7.576, 0.005, 15.998], [5.436, 5.266, 12.364], [7.354, 8.396, 15.34]]}, "notes_on_the_results": {"known_limit": "Where our DFT code holds a lanthanide's 4f shell in the core, it uses pslibrary's PAW files with an added f projector. That projector was set by agreement with VASP, so a repeat in VASP isn't wholly independent. "}, "run_times": ["melt and quench of 2 cells with the learned potential PET-MAD, 64 runs (164 atoms): 2,140 to 5,360 s each on 4 vCPUs (AMD EPYC, Intel Xeon).", "r²SCAN relaxation in our DFT code, 128 runs (164 atoms): 125 to 1,209 s each on 16 vCPUs (AMD EPYC, Intel Xeon).", "HSE06 single point in our DFT code, 4 runs (164 atoms): 485 to 1,834 s each on 16 vCPUs (AMD EPYC, Intel Xeon)."]}